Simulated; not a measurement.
{"formula": "YBSe3", "space_group": "P2_1/c", "property": "effective masses", "method": {"name": "r²SCAN without spin–orbit coupling or phonons, as the bare bands' conductivity masses, averaged over each edge's carriers at 300 K", "program": "The DFT code and BoltzTraP2 26.3.1", "known_error": "In our tests against HSE06 with spin–orbit coupling, r²SCAN's mean masses were 8% off for the electrons of 12 semiconductors and 13% off for the holes of nine, which were mostly too light."}, "notes": ["A carrier's mass is the harmonic mean over directions.", "The distance to the next band is the least at one k-point, among the states within 0.1 eV of the edge.", "Coordinates of k are in the reciprocal axes of the conventional cell.", "The remaining notes are on the crystal's structure and ground state.", "The gap in r²SCAN is typically 20 to 30% too narrow, by our tests."], "structure": {"cell": {"a": 6.595, "b": 7.453, "c": 10.997, "beta": 123.95}, "sites": [["Y", "4e", 0.2046, 0.1284, 0.2469], ["B", "4e", 0.1975, 0.65, 0.0933], ["Se", "4e", 0.0671, 0.1955, 0.9327], ["Se", "4e", 0.2737, 0.6873, 0.9474], ["Se", "4e", 0.3929, 0.0091, 0.7592]], "relaxed_in": "r²SCAN", "starting_structure": "a calculated one from the Alexandria database"}, "values": {"electron_mass_mₑ": 0.95, "electron_masses_by_direction_mₑ": {"at 6° from the normal to the ab plane": 0.61, "at 6° from a": 0.98, "along b": 2.0}, "electron_density_of_states_mass_mₑ": 1.6, "effective_density_of_conduction_states_at_300_K_per_cm3": 4.9e+19, "conduction_bottom_at": "near k = (0.5, 0.46, 0)", "distance_to_the_next_conduction_band_eV": 0.0, "hole_mass_mₑ": 1.2, "hole_masses_by_direction_mₑ": {"at 2° from c": 0.77, "along b": 1.0, "at 2° from the normal to the bc plane": 6.9}, "hole_density_of_states_mass_mₑ": 2.2, "effective_density_of_valence_states_at_300_K_per_cm3": 8.4e+19, "valence_top_at": "near k = (0.29, 0, 0.05)", "distance_to_the_next_valence_band_eV": 0.04}, "ground_state": {"method": "r²SCAN", "program": "dft", "energy_above_hull_meV_per_atom": 80, "magnetic_order": "none"}, "run_times": {"this_property": ["r²SCAN single point with band energies, 6 runs (20 atoms, 24 k-points): from 12 s (bands at 40 k-points) to 44 s (bands at 320 k-points) on 16 vCPUs (AMD EPYC), summing to 2.4 min.", "r²SCAN single point with band energies (20 atoms, 24 k-points, bands at 1 k-point): 10 s on 4 vCPUs (AMD EPYC).", "BoltzTraP2, band interpolation and Boltzmann transport (20 atoms, 6 bands, 577 irreducible k-points): 16 s on 4 vCPUs (AMD EPYC).", "Together these used 41 vCPU-minutes."]}}